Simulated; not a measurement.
{"formula": "K2VBr2Cl4", "space_group": "I4/m", "property": "orbital make-up of the electronic states", "method": {"name": "r²SCAN+U+rVV10 (U = 1 eV on V), with Löwdin's projections of the states", "program": "our DFT code", "known_error": "In our tests on eleven compounds of Cr to Ni, VASP's U, which acts on other orbitals than our DFT code's, gave the d states 1 to 9 points more of the valence edge, in one made the lowest empty state another band's, and moved the d states' centre up by up to 0.4 eV and the anion's p down by up to 0.6 in the five where those were compared, while another choice of orbitals often changes a share by 10 to 60% of itself."}, "notes": ["Our DFT code projects the states on free atoms' orbitals, made orthogonal by Löwdin's method, and our own script averages over energy, so counts and shares are approximate.", "A shell's centre is the mean energy of the middle 80% of its filled states, over all its element's atoms, and its marks are the means around their 10% and 90% points. Its count includes its share of the bonds, so a formally empty shell has one too.", "Energies are from the valence-band top, and states are counted down to −17 eV. A shell may have gaps between its marks, so its centre is a mean and needn't be a level. Weight in a distant band can pull a mark far out, and the centre too.", "The U lowers the filled states of the shell that it acts on and raises the empty ones, so these figures depend on its size.", "The shares of the highest filled and the lowest empty state are means over any states that are degenerate with them. Those within 0.3 eV can differ, since a flatter band nearby can outweigh that state.", "The rest of the states lies in shells that aren't named, such as most elements' outer s, or in no orbital, as between the atoms. Most metals' empty p shells aren't projected on, so their neighbours' counts and shares take in part of that weight.", "These states are calculated without spin–orbit coupling, which would split Br 4p.", "The remaining notes are on the crystal's structure and ground state.", "In our tests on five chlorides and bromides, the gap in r²SCAN with a U was up to 1.5 eV too narrow.", "r²SCAN+U+rVV10 can choose the wrong magnetic order, or give one to a crystal that really has none.", "A U can give moments to a compound with one d electron that really has none, as it does the metal SrVO₃, and VO₂, whose ions really pair.", "With a U, an order of the d orbitals can distort a crystal far more than it really does."], "caution": "The crystal's structure or ground state is in some doubt; see the notes after the results.", "structure": {"cell": {"a": 6.772, "c": 10.409}, "sites": [["K", "4d", 0, 0.5, 0.25], ["V", "2a", 0, 0, 0], ["Br", "4e", 0, 0, 0.2422], ["Cl", "8h", 0.1903, 0.2813, 0]], "relaxed_in": "r²SCAN+U+rVV10 (U = 1 eV on V)", "starting_structure": "a calculated one, made by putting other elements into a structure from the Materials Project or the Crystallography Open Database and relaxing it with the learned potential PET-OMat"}, "values": {"filled_shells": {"K 3p": {"electrons_per_atom": 6.0, "centre_eV": -11.89, "lower_mark_eV": -11.9, "upper_mark_eV": -11.8}, "V 3d": {"electrons_per_atom": 3.4, "centre_eV": -2.6, "lower_mark_eV": null, "upper_mark_eV": -0.3}, "Br 4p": {"electrons_per_atom": 5.5, "centre_eV": -1.39, "lower_mark_eV": -3.0, "upper_mark_eV": -0.4}, "Cl 3p": {"electrons_per_atom": 5.5, "centre_eV": -2.07, "lower_mark_eV": -3.5, "upper_mark_eV": -0.6}}, "shares_within_0.3_eV_of_the_valence_band_top_percent": {"V 3d": 34, "Br 4p": 33, "Cl 3p": 32, "the rest": 1}, "shares_within_0.3_eV_of_the_conduction_band_bottom_percent": {"V 3d": 77, "Cl 3p": 16, "Br 4p": 5, "the rest": 2}, "shares_of_the_highest_filled_state_percent": {"V 3d": 48, "Br 4p": 33, "Cl 3p": 18, "the rest": 1}, "shares_of_the_lowest_empty_state_percent": {"V 3d": 78, "Cl 3p": 15, "Br 4p": 3, "the rest": 3}, "other_spins_edge_below_the_valence_band_top_eV": 0.2, "other_spins_edge_above_the_conduction_band_bottom_eV": 0.84, "top_and_bottom_have_opposite_spins": false}, "ground_state": {"method": "r²SCAN+U+rVV10", "program": "our DFT code", "energy_above_hull_meV_per_atom": 12, "magnetic_order": "ferromagnetic", "kind_of_order_is_decided_in_this_method": false}, "notes_on_the_results": {"notes": ["Part of V 3d lies far down, among the s bands, which pull its lower mark down to −5.5 eV, so that isn't given as a value.", "The highest energy at which K 3p holds most of the states is −11.80 eV, and the next band begins 7.45 eV above that.", "The remaining notes are on the crystal's structure and ground state.", "The crystal's relaxation moved far from the starting structure.", "The crystal's relaxation began in space group Fmmm with 9 atoms in the primitive cell, and didn't keep that symmetry.", "The magnetic order is undecided, since the lowest states are too close to rank with confidence.", "The gap depends on the order: in r²SCAN+U+rVV10 and on the same k-points, another state, with opposed spins and no net moment, has a gap that is 0.22 eV wider.", "The electrons with a U may settle in several states, and this is the lowest that a search found in this cell."]}, "run_times": {"this_property": ["Our DFT code, r²SCAN+U+rVV10 single point with density of states (9 atoms, 6×6×6 k-mesh, 11×11×11 k-mesh for the density of states, spin-polarised): 41 s on 16 vCPUs (AMD EPYC)."]}}